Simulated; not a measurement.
{"formula": "La2RhIrB2N2", "space_group": "P-4m2", "property": "phonon-limited electrical resistivity", "method": {"name": "Harmonic phonons and their coupling to the electrons by linear response in r²SCAN, without spin–orbit coupling, and then the Boltzmann equation, whose result our own script scales to the converged plasma energy", "program": "dft", "known_error": "In our tests it gave 0.35 to 1.6 times the measured resistivities of 37 compounds, and typically 0.85 times."}, "notes": ["Rh and Ir are ordered here on sites with like surroundings, over which a real sample may mix them at random. The resistivity is the ordered model's. Scattering by disorder is left out, and can far outweigh the phonons', so the disordered alloy's may be many times higher.", "The mesh of phonons stands for a supercell 12 Å wide. The electrons' smearing of 0.4 eV, with which the phonons were calculated, can hide a weak charge-density wave. For the sums over the Fermi surface, the phonons and their coupling were interpolated onto a much denser mesh.", "The resistivity that is given without an axis is the inverse of the conductivity's mean over directions, the mean free path is a mean too, and the plasma energy a root mean square.", "The mean free path isn't scaled to the converged plasma energy, and its convergence with the mesh for the Fermi surface wasn't checked. With an eighth of the points on the mesh for the Fermi surface, the resistivity comes out within 1%, and the wire's differs by under 1%. The full mesh's density of states is within 3% of the converged one. The phonons' own mesh wasn't refined. At q = (0.5, 0, 0), q = (0.5, 0, 0.5), q = (0.5, 0.5, 0) and q = (0.5, 0.5, 0.5) in the reciprocal axes of the cell that is given, where a distortion would double the primitive cell, the phonons are merely interpolated, so an instability there could be missed.", "Spin–orbit coupling is left out, which may matter with Ir.", "In our tests on 20 superconductors, λ in r²SCAN was typically 1.5 times the value inferred from experiment."], "structure": {"cell": {"a": 3.878, "c": 7.523}, "sites": [["La", "2g", 0, 0.5, 0.3273], ["Rh", "1a", 0, 0, 0], ["Ir", "1b", 0.5, 0.5, 0], ["B", "2g", 0, 0.5, 0.856], ["N", "2g", 0, 0.5, 0.6596]], "relaxed_in": "r²SCAN", "starting_structure": "a calculated one from the Open Quantum Materials Database"}, "values": {"resistivity_300K_microohm_cm": 19, "resistivity_by_axis_300K_microohm_cm": {"a": 18, "c": 21}, "resistivity_rise_300K_percent_per_K": 0.43, "resistivity_77K_microohm_cm": 2.2, "resistivity_of_8nm_wire_along_best_of_three_axes_300K_microohm_cm": 50, "current_weighted_mean_free_path_300K_nm": 14, "drude_lifetime_300K_fs": 19, "electronic_thermal_conductivity_by_wiedemann_franz_300K_W_per_m_K": 38, "plasma_energy_eV": 3.7, "plasma_energy_by_axis_eV": {"a": 3.7, "c": 3.5}, "root_mean_square_fermi_speed_1e6_m_per_s": 0.63, "states_of_both_spins_at_fermi_level_per_eV_per_atom": 0.18, "electron_phonon_coupling_lambda": 0.26, "transport_electron_phonon_coupling": 0.25, "phonon_energy_below_which_half_of_the_transport_coupling_lies_meV": 26, "phonon_energy_below_which_half_of_the_resistivity_at_77K_lies_meV": 14}, "ground_state": {"method": "r²SCAN", "program": "dft", "energy_above_hull_meV_per_atom": 0, "magnetic_order": "none"}, "notes_on_the_results": {"notes": ["In μΩ cm, the resistivity is 1207 times the transport coupling, λ_tr, over the square of the plasma energy in eV, times 0.83 for how fully 300 K excites the phonons, and times 1.01 for the rest: the current favours the states that scatter least, and the bands change within kT of the Fermi level. The rise with temperature and the value at 77 K are by Ziman's formula, which at 77 K lay 10 to 80% above the full Boltzmann equation in our tests.", "The wire is a square one along a, the best of three directions at right angles, whose walls scatter every electron diffusely. Wires in other directions may differ: in our two tests on cubic metals, they gave up to 7% more in NiAl, and about twice as much in ReO₃."]}, "run_times": {"this_property": ["r²SCAN single point, 2 runs (8 atoms): 7 s (72 k-points) and 24 s (810 k-points) on 4 vCPUs (Intel Xeon).", "r²SCAN relaxation (8 atoms, 384 k-points, 3 steps): 23 s on 4 vCPUs (Intel Xeon).", "r²SCAN DFPT electron–phonon coupling with its ground state, Boltzmann resistivity and Eliashberg equations (8 atoms, 486 k-points, 18-point q-mesh, 9,216-point fine k- and q-mesh): 17 min on 60 vCPUs (Intel Xeon).", "Together these used 17 vCPU-hours."]}}